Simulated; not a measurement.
{"formula": "Cd2UO5", "space_group": "C2/c", "property": "surface energy and band edges", "of": {"face": "(1 1 0)", "termination": "O, with Cd at 0.08 Å beneath it as cut"}, "method": {"name": "r²SCAN on a slab", "program": "dft"}, "notes": ["The cut breaks 16.4 Cd–O (2.21 to 2.53 Å) bonds per nm², for the two new faces together.", "The slab is bare and stoichiometric. A learned potential (PET-OMat) chose its cut and starting positions, from which r²SCAN relaxed it, with its middle held.", "The values leave out spin–orbit coupling.", "The remaining notes are on the crystal's structure and ground state.", "Where empty 5f levels set the gap, that in r²SCAN can be far narrower than a hybrid functional's, and we haven't tested it against measurement.", "With spin–orbit coupling a gap in r²SCAN is usually too narrow, so it needn't be nearer the real one than the gap without."], "caution": "Some of these results are doubtful; see the notes after them.", "values": {"surface_energy_J_per_m2": null, "ionisation_energy_eV": null, "electron_affinity_eV": null}, "structure": {"cell": {"a": 11.642, "b": 5.368, "c": 8.045, "beta": 111.25}, "sites": [["Cd", "8f", 0.1503, 0.4813, 0.2776], ["U", "4a", 0, 0, 0], ["O", "4e", 0, 0.1943, 0.25], ["O", "8f", 0.0906, 0.2954, 0.9681], ["O", "8f", 0.1656, 0.1723, 0.6377]], "relaxed_in": "r²SCAN", "starting_structure": "a calculated one from the Materials Project", "slab": {"atoms": 80, "thickness_A": 24.1, "surface_cell": {"a": 6.41, "b": 8.04, "gamma": 109.2}}}, "ground_state": {"method": "r²SCAN", "program": "dft", "energy_above_hull_meV_per_atom": 22, "magnetic_order": "none"}, "notes_on_the_results": {"notes": ["More than 3.5 Å below the face, neighbouring atoms move 0.8 Å against each other as the slab relaxes, so it may no longer be a piece of this crystal. So its figures are unreliable, and none is given as a value."], "on_the_method": {"known_error": "None applies, since it gives no value."}}, "run_times": {"this_property": ["The learned potential PET-OMat, first guess at the structure, which DFT may not use (16 atoms): 12 s on 4 vCPUs (Intel Xeon).", "The learned potential PET-OMat, screening and relaxations of candidate slabs, 4 runs (at most 128 atoms): from 65 s (1 face) to 10 min (14 faces) on 16 vCPUs, summing to 15 min.", "r²SCAN relaxation in a fixed cell, 2 runs (6 k-points, cell with vacuum): 98 s (48 atoms, 6 steps) and 1.9 min (32 atoms, 5 steps) on 4 vCPUs (Intel Xeon).", "r²SCAN relaxation in a fixed cell, 3 runs (6 k-points, cell with vacuum): from 21 s (48 atoms, 6 steps) to 95 s (80 atoms, 11 steps) on 16 vCPUs (AMD EPYC), summing to 2.9 min.", "r²SCAN single point, 6 runs: from 14 s (16 atoms, 60 k-points) to 1.9 min (48 atoms, 12 k-points, cell with vacuum) on 4 vCPUs, summing to 3.9 min.", "r²SCAN single point, 3 runs (cell with vacuum): from 18 s (48 atoms, 12 k-points) to 52 s (80 atoms, 12 k-points) on 16 vCPUs (AMD EPYC), summing to 1.7 min.", "r²SCAN single point with band energies, 2 runs (12 k-points, cell with vacuum): 37 s (48 atoms, bands at 22 k-points) and 78 s (80 atoms, bands at 20 k-points) on 16 vCPUs (AMD EPYC).", "r²SCAN single point with band energies, 2 runs (16 atoms, bands at 1 k-point): 10 s (45 k-points) and 10 s (30 k-points) on 4 vCPUs (AMD EPYC).", "HSE06 single point with band energies (16 atoms, 45 k-points, bands at 1 k-point): 1.7 min on 16 vCPUs (AMD EPYC).", "HSE06 single point (32 atoms, 6 k-points, cell with vacuum): 3.6 min on 16 vCPUs (AMD EPYC).", "Together these used 7.7 vCPU-hours.", "These runs were for 3 cuts of its faces together."]}}